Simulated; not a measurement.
{"formula": "Ba2ZnWO6", "space_group": "Fm-3m", "property": "quasiparticle band gap", "method": {"name": "G₀W₀ from r²SCAN with the DFT code's correction for the incomplete basis and the self-energy's off-diagonal terms, without phonons or spin–orbit coupling, but for the values that name the coupling", "program": "The DFT code, with the basis correction and the off-diagonal terms from", "known_error": "In our tests on 8 compounds of Zn, G₀W₀ from r²SCAN with the basis correction and the self-energy's diagonal alone missed 4 measured band gaps by 0.3 eV on average (by 11% in the median) and by 0.6 at worst, and was too wide in 3 and too narrow in 1. It lay from 0.13 eV below to 1.20 eV above the 4 measured optical gaps, which excitons can lower, and differed from them by 18% in the median. Spin–orbit coupling was included in those tests. This record also has the off-diagonal terms, which usually narrow the gaps of Zn's oxides. With them and with spin–orbit coupling, in 3 compounds of Zn, G₀W₀ from r²SCAN missed 3 measured band gaps by 0.2 eV on average (by 9% in the median) and by 0.3 at worst, and was too wide in 2 and too narrow in 1."}, "notes": ["For the gap with spin–orbit coupling, each band edge is moved as the coupling moves it in r²SCAN.", "Excitons absorb light below this gap: by some tens of meV in a covalent semiconductor, by up to several tenths of an eV in an oxide, and by 1 to 4 eV where molecular ions or separate groups, such as NO₂⁻ or VO₄³⁻, hold them.", "Coordinates of k are in the reciprocal axes of the conventional cell."], "caution": "Some of these results are doubtful; see the notes after them.", "structure": {"cell": {"a": 8.126}, "sites": [["Ba", "8c", 0.25, 0.25, 0.25], ["Zn", "4a", 0, 0, 0], ["W", "4b", 0.5, 0.5, 0.5], ["O", "24e", 0.2627, 0, 0]], "relaxed_in": "r²SCAN", "starting_structure": "a calculated one from the Materials Project"}, "values": {"band_gap_eV": 4.74, "gap_type": "indirect, but nearly direct", "valence_top_at": "Γ", "conduction_bottom_at": "X", "least_direct_gap_eV": 4.8, "least_direct_gap_at": "X", "numerical_error_eV": 0.25, "quasiparticle_weight_at_valence_top": 0.75, "quasiparticle_weight_at_conduction_bottom": 0.8, "gap_between_the_same_states_in_r²SCAN_eV": 3.49, "gap_between_the_same_states_with_bare_exchange_eV": 13.4, "band_gap_with_spin_orbit_eV": 4.72, "least_direct_gap_with_spin_orbit_eV": 4.78}, "ground_state": {"method": "r²SCAN", "program": "dft", "energy_above_hull_meV_per_atom": 0, "band_gap_eV": 3.43, "band_gap_with_spin_orbit_eV": 3.35, "magnetic_order": "none"}, "notes_on_the_results": {"notes": ["Other k-points, in another valley or along a flat band, lie so near an edge in energy that whether the gap is direct is too close to tell. Taken at face value, the valence band is 0.01 eV lower at a point near k = (0.71, 0, 0) than at Γ.", "In r²SCAN the valence-band top lies elsewhere, at a point near k = (0.44, 0.44, 0.05). G₀W₀ puts the band there 0.16 eV below its own top.", "On 64 k-points, with the screening and the empty bands cut off at 100 eV, G₀W₀'s gap is an unconverged 4.61 eV between the two states that form the edges with the basis correction, but before the bands mix. Extrapolating the mesh, from 16 and 64 points, changes that by 0.00 eV. The DFT code's own correction for the incomplete basis, taken from two further runs on that finer mesh, one without it and one with it and with the program's own choice of bands and screening cutoff, changes it by +0.13 eV. The self-energy's off-diagonal terms, which let the bands mix, are from one more run on that mesh, and change the gap by +0.01 eV. The numerical error is about ±0.25 eV, mostly from the basis. The basis's share of that error isn't measured for this crystal, but is taken as 40% of the correction, and at least 0.25 eV. That of the mixing isn't estimated, and is left out.", "Where r²SCAN mixes Zn's filled 3d levels into the valence top, the off-diagonal terms can undo part of that and raise the top, though no second code has checked by how much.", "The weights Z, the gaps between the same states and any remark on the bands' order are for the states before they mix.", "The compact d levels of Zn converge very slowly with the basis in GW, so where they form a band edge, the gap rests on the DFT code's correction for that basis, and may be off by a few tenths of an eV. Its accuracy isn't established for Zn, where the error may be larger.", "The quasiparticle equation is linearised, but for the off-diagonal terms' effect, which is the difference between its roots with and without them. The weights Z are from the runs without the basis correction.", "The DFT code gives the quasiparticle levels and their correction for the basis, and our own scripts extrapolate them in k-points and interpolate them onto a denser mesh of k-points."]}, "run_times": {"this_property": ["G₀W₀@r²SCAN quasiparticle energies with their ground state, 2 runs (10 atoms, 346 bands, 100 eV screening cutoff): 11 s (16 k-points) and 23 s (4×4×4 k-mesh) on 4 vCPUs (AMD EPYC).", "r²SCAN single point with band energies (10 atoms, 4×4×4 k-mesh, bands at 4 k-points): 7 s on 4 vCPUs (AMD EPYC).", "G₀W₀@r²SCAN quasiparticle energies without the basis correction, with their ground state (10 atoms, 4×4×4 k-mesh, 346 bands, 100 eV screening cutoff): 84 s on 4 vCPUs (Intel Xeon).", "G₀W₀@r²SCAN quasiparticle energies with the basis correction, with their ground state (10 atoms, 4×4×4 k-mesh, 237 bands, 100 eV screening cutoff): 87 s on 4 vCPUs (Intel Xeon).", "G₀W₀@r²SCAN quasiparticle energies with the basis correction and off-diagonal terms, with their ground state (10 atoms, 4×4×4 k-mesh, 237 bands, 100 eV screening cutoff): 55 s on 4 vCPUs (Intel Xeon).", "r²SCAN+SOC single point with band energies (10 atoms, 4×4×4 k-mesh, with a search for the band edges over many further k-points): 10 s on 16 vCPUs (AMD EPYC).", "r²SCAN single point with band energies (10 atoms, 4×4×4 k-mesh, bands at 1 k-point): 6 s on 4 vCPUs (AMD EPYC).", "Together these used 21 vCPU-minutes."]}}